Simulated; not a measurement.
{"formula": "Mg8ZnN6", "space_group": "P6_3/mcm", "property": "surface energy and band edges", "of": {"face": "(1 0 -1 0)", "termination": "Mg3N2, with Mg2ZnN2 at 1.70 Å beneath it as cut"}, "method": {"name": "r²SCAN on a slab, with HSE06 for the band edges that are marked so", "program": "dft", "known_error": "In our tests on ten faces, ionisation energies were on average 0.4 eV off in HSE06 and 0.8 in r²SCAN, and up to 1.1 and 1.7 too low (MgO), and seven faces' affinities 0.3 and 0.4 eV off on average, and up to 0.9 and 1.2; the surface energy is untested."}, "notes": ["The band edges are the crystal's own, and leave out the face's states in the gap.", "The cut breaks 16.6 Mg–N (1.99 to 2.22 Å) bonds per nm², for the two new faces together.", "The slab is bare and stoichiometric. A learned potential (PET-OMat) chose its cut and starting positions, from which r²SCAN relaxed it, with its middle held. A reconstruction may have been missed.", "The remaining notes are on the crystal's structure and ground state.", "The gap in r²SCAN is typically 20 to 30% too narrow, by our tests."], "values": {"surface_energy_J_per_m2": 1.53, "ionisation_energy_eV": 4.27, "electron_affinity_eV": 2.74, "ionisation_energy_hse06_eV": 4.74, "electron_affinity_hse06_eV": 2.56, "gap_at_face_eV": 1.01, "filled_surface_states_above_valence_top_eV": 0.28, "empty_surface_states_below_conduction_bottom_eV": 0.23, "tensile_surface_stress_averaged_over_directions_N_per_m": 1.2, "outer_atoms_move_out_from_slab_middle_A": {"Mg": {"least": -0.12, "greatest": 0.0}, "N": {"least": -0.24, "greatest": 0.07}}}, "structure": {"cell": {"a": 5.941, "c": 12.168}, "sites": [["Mg", "4c", "1/3", "2/3", 0.25], ["Mg", "12k", 0.3288, 0, 0.0796], ["Zn", "2a", 0, 0, 0.25], ["N", "2b", 0, 0, 0], ["N", "4d", "1/3", "2/3", 0], ["N", "6g", 0.3304, 0, 0.25]], "relaxed_in": "r²SCAN", "starting_structure": "a calculated one from the Alexandria database", "slab": {"atoms": 180, "thickness_A": 15.4, "surface_cell": {"a": 5.94, "b": 24.34, "gamma": 90.0}}}, "ground_state": {"method": "r²SCAN", "program": "dft", "energy_above_hull_meV_per_atom": 51, "magnetic_order": "none"}, "notes_on_the_results": {"notes": ["Relaxing forms new Mg–N bonds of 2.19 Å in place of severed ones."]}, "run_times": {"this_property": ["The learned potential PET-OMat, first guess at the structure, which DFT may not use (30 atoms): 9 s on 4 vCPUs (Intel Xeon).", "The learned potential PET-OMat, screening and relaxations of candidate slabs, 5 runs: from 2.0 min (at most 128 atoms, 1 face) to 4.5 min (at most 128 atoms, 9 faces) on 16 vCPUs, summing to 16 min.", "r²SCAN relaxation in a fixed cell, 4 runs (cell with vacuum): from 31 s (120 atoms, 4 k-points, 6 steps) to 1.8 min (180 atoms, 4 k-points, 5 steps) on 16 vCPUs (AMD EPYC), summing to 4.8 min.", "r²SCAN single point, 6 runs: from 11 s (30 atoms, 32 k-points) to 6.4 min (60 atoms, 70 k-points) on 4 vCPUs, summing to 9.7 min.", "r²SCAN single point, 10 runs: from 16 s (60 atoms, 16 k-points, cell with vacuum) to 5.9 min (150 atoms, 40 k-points, cell with vacuum) on 16 vCPUs, summing to 16 min.", "r²SCAN single point with band energies, 2 runs (180 atoms, cell with vacuum): 3.0 min (9 k-points, bands at 12 k-points) and 4.8 min (10 k-points, bands at 13 k-points) on 16 vCPUs (AMD EPYC).", "r²SCAN single point with band energies (30 atoms, 32 k-points, bands at 1 k-point): 12 s on 4 vCPUs (AMD EPYC).", "HSE06 single point (30 atoms, 32 k-points): 25 s on 16 vCPUs (AMD EPYC).", "HSE06 single point, 2 runs (120 atoms, cell with vacuum): 4.1 min (3 k-points) and 4.2 min (4 k-points) on 16 vCPUs (AMD EPYC).", "Together these used 15 vCPU-hours.", "These runs were for 4 cuts of its faces together."]}}